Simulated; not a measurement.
{"step": "BH2N(C(CH3)(NCH(CH3)2))(CH(CH3)2)* → BHN(C(CH3)(NCH(CH3)2))(CH(CH3)2)* + H*", "face": "Co(0001)", "about": "Part of a network of reactions for the thermal atomic layer deposition of Co on itself. The slab was cut from the crystal at rev-vdW-DF2's lattice (a = 2.478, c = 4.003 Å), and is 6.0 Å thick, with its lowest 50% of atoms held. It's a magnet in rev-vdW-DF2, with up to 1.7 μB on an atom, and the learned potentials that proposed its structures take no spin. In rev-vdW-DF2's tests of this slab with Cl, CO and an adatom, a finer k-mesh than the energies' moved an energy of adsorption by up to 0.02 eV (1.2%), a wider cell (where the site was the same) by 0.01 eV (0.7%), and more held layers by 0.02 eV (0.9%), where the percentages are of those energies' mean size. r²SCAN+rVV10 makes the clean slab a stronger magnet than rev-vdW-DF2 does (1.80 μB an atom against 1.67), and can stand apart on it: counted from CH₄ and H₂, it puts a C atom 0.67 eV higher, against at most 0.13 on the pure metals without spin.", "method": "Plane-wave PAW DFT in our DFT code. rev-vdW-DF2 made the structures and vibrations, from starts that learned potentials proposed, and r²SCAN+rVV10, optB88-vdW and RPBE are single points on those structures. optB88-vdW is close kin to rev-vdW-DF2, so their agreement shows little, and RPBE has no dispersion, so it binds large fragments too weakly. A star marks what is adsorbed. Each fragment is alone in its cell on a clean face, where a film that grows is crowded and rough. Energies are electronic, with no zero-point energy unless they say so. The slab is Co100, with its lowest 50 atoms held, in a cell of 1.33 nm² by 25 Å, with a dipole correction. Its k-mesh is 2×2 shifted for structures and 2×2 shifted for energies, which are extrapolated from a Gaussian smearing of 0.2 eV. Each energy had a search for lower electronic states. rev-vdW-DF2's also tested for a magnet, and the other methods have spin only where it found one. Wavenumbers are with the slab held still, so by the reduced mass the stretch of a bond to one of its atoms is too low, by up to about half where that atom is much the lighter. Reactants and products are each at their lowest found, and apart, from runs that aren't among those timed here. Free molecules and solids were relaxed in rev-vdW-DF2 too, in cells and meshes of their own, and each method has one cutoff for them and the slab. Atoms count as bonded within 1.22 times the sum of their covalent radii plus 0.1 Å, and hollows of different stacking aren't told apart.", "search": "The learned potential PET-MAD began 18 scans and 40 guesses with the bonds half made, and refined the lowest, which it also tried at 24 other places. Another learned potential climbed from 32 copies of the lowest tops. DFT tried 4 of the lowest paths, and a lower one may exist. Moves between sites and conformers are taken to be faster than the step. One calculator jumped between all these structures, which is the likely cause of any warning on its trajectory's energy.", "known_errors": ["Against 15 barriers of small molecules on Ru, Rh, Ir and NiAl, derived from measurements (three are those of functionals that match molecular beams, one of them RPBE), the mean absolute error was 0.41 eV (46% of the mean size) in rev-vdW-DF2, 0.50 (55%) in r²SCAN+rVV10, 0.35 (39%) in optB88-vdW and 0.16 (18%) in RPBE. On average rev-vdW-DF2 put the 7 from the gas 0.56 eV (77%) too low, the 5 splittings on the surface 0.29 eV (31%) too low and the 3 recombinations 0.28 eV (22%) too high. In rev-vdW-DF2, 29 differences between them of over 0.2 eV (0.87 on average) were 58% off, and 86% had the right sign. So rev-vdW-DF2 missed our pass mark (0.2 eV and 25%, with differences under 50% off and 85% right in sign). RPBE met it. Trends between faces are barely tested. No measured case had a halogen, a precursor or a large ligand, or was on Mo or a silicide.", "A random 162 steps were searched again on PET-MAD alone, about three times as hard and from another seed. In rev-vdW-DF2 its top was over 0.1 eV lower (about 14% of a typical barrier) in 24, and that much higher in 11. Only 10 of the lower ones were converged saddles that lead to the products, and those were at most 0.5 eV lower.", "As a test of the program alone, VASP made r²SCAN+rVV10 single points on the same structures for 1099 steps of smaller fragments without spin. Its barriers differed from our DFT code's by a mean 0.004 eV (0.6% of their mean size), and by at most 0.03."], "outcome": "The top is a saddle that was converged on DFT's forces, with a negative curvature along its mode. DFT relaxations from its two sides gave the structures before and after it. Those could stop at 0.05 eV/Å, so either may be a shelf and no true minimum.", "top_above_the_reactants_eV": {"rev-vdW-DF2": 0.4, "r²SCAN+rVV10": 0.53, "optB88-vdW": 0.5, "RPBE": 0.87, "range": "0.47 eV, 82% of their mean size (0.13 eV without RPBE)"}, "top_above_the_free_molecule_eV": {"rev-vdW-DF2": -1.89, "r²SCAN+rVV10": -2.13, "optB88-vdW": -1.78, "RPBE": 0.99, "range": "3.12 eV, 184% of their mean size (0.35 eV without RPBE)", "signs": "differ, but only by RPBE's"}, "reaction_energy_eV": {"rev-vdW-DF2": -0.04, "r²SCAN+rVV10": 0.02, "optB88-vdW": -0.03, "RPBE": -0.28, "range": "0.30 eV, of values near zero (0.06 eV without RPBE)", "signs": "too near zero to tell"}, "rates": {"about": "By transition-state theory, at kT/h over the highest in free energy of the top and the two sides, with no tunnelling, diffusion or count of equivalent paths. Where two fragments meet, a constant is per site, and is to be multiplied by both coverages. The adsorbate's atoms vibrate harmonically on a rigid slab, with imaginary modes and those under 50 cm⁻¹ raised to that, which understates the entropy of what is loosely bound.", "°C": [200, 300, 400], "forward": {"rev-vdW-DF2_zero_point_change_to_the_top_eV": -0.11, "rev-vdW-DF2_prefactor_over_the_top_at_300_°C_per_s": "1.6e+12", "log10_rate_constant_per_s": {"rev-vdW-DF2": [9.1, 9.7, 10.1], "r²SCAN+rVV10": [7.7, 8.5, 9.1], "optB88-vdW": [8.0, 8.8, 9.3], "RPBE": [4.1, 5.5, 6.6], "range": [5.0, 4.2, 3.5], "range_without_RPBE": [1.4, 1.2, 1.0]}}, "backward": {"rev-vdW-DF2_zero_point_change_to_the_top_eV": -0.03, "rev-vdW-DF2_prefactor_over_the_top_at_300_°C_per_s": "7.7e+11", "log10_rate_constant_per_s": {"rev-vdW-DF2": [7.5, 8.3, 8.8], "r²SCAN+rVV10": [6.7, 7.7, 8.3], "optB88-vdW": [6.5, 7.5, 8.1], "RPBE": [0.0, 2.1, 3.5], "range": [7.5, 6.2, 5.3], "range_without_RPBE": [1.0, 0.8, 0.7]}}, "from_the_gas": {"about": "Of an ideal gas that is trapped at every collision, and then either leaves or takes this step, on 15 sites a nm².", "collisions_per_site_and_s_at_10_Pa": [6500.0, 5900.0, 5500.0], "log10_chance_per_collision": {"rev-vdW-DF2": [0.0, 0.0, 0.0], "r²SCAN+rVV10": [0.0, 0.0, 0.0], "optB88-vdW": [0.0, 0.0, 0.0], "RPBE": [-17.4, -15.7, -14.5], "range": [17.4, 15.7, 14.5], "range_without_RPBE": [0.0, 0.0, 0.0]}}}, "in_rev-vdW-DF2": {"apart": {"BH2N(C(CH3)(NCH(CH3)2))(CH(CH3)2)*": "B to 3 Co; H to 1 Co (×2); N to 1 Co (×2)", "BHN(C(CH3)(NCH(CH3)2))(CH(CH3)2)*": "B to 3 Co; H to 1 Co; N to 1 Co", "H*": "H to 3 Co"}, "along_the_path": {"before": {"eV_against_the_top_on_the_structures_mesh": -0.21, "parting_B1–H3_Å": 1.32, "bonded": "B to 3 Co; H to 1 Co (×2); N to 1 Co; C to 1 Co; N to 2 Co"}, "top": {"eV_against_the_top_on_the_structures_mesh": 0.0, "parting_B1–H3_Å": 1.83, "bonded": "B to 3 Co; H to 1 Co (×2); N to 1 Co; C to 1 Co; N to 2 Co"}, "after": {"eV_against_the_top_on_the_structures_mesh": -0.19, "parting_B1–H3_Å": 2.54, "bonded": "B to 3 Co; H to 1 Co; H to 3 Co; N to 1 Co; C to 1 Co; N to 2 Co"}}, "at_the_top": {"bonds_to_the_slab_Å": {"B1–Co(s)": [1.98, 2.0, 2.08], "H2–Co(s)": [1.71], "H3–Co(s)": [1.54], "N4–Co(s)": [2.13], "C5–Co(s)": [2.03], "N10–Co(s)": [2.0, 2.1]}, "own_bonds_Å": {"B1–H2": 1.29, "B1–N4": 1.47, "N4–C5": 1.47, "C5–C6": 1.52, "C5–N10": 1.38, "N10–C11": 1.5, "C11–C13": 1.53, "C11–C17": 1.53, "N4–C21": 1.51, "C21–C23": 1.52, "C21–C27": 1.52}, "bader_charge_e": -0.64, "bader_charges_e": {"B1": 1.07, "N4": -1.33, "C5": 0.6, "C6": 0.03, "N10": -1.04, "C11": 0.29, "C13": 0.01, "C17": 0.03, "C21": 0.31, "C23": 0.02, "C27": 0.0}, "work_function_eV": {"clean": 5.22, "with_it": 3.92}, "d_band_centre_of_the_bonded_atoms_when_clean_eV": -1.39, "moment_of_the_cell_μB": {"clean": 165.6, "with_it": 163.1}, "largest_move_of_a_slab_atom_Å": 0.24, "wavenumbers_cm-1": "659i 55 77 87 101 113 126 166 183 204 220 235 244 273 281 301 312 325 336 369 375 386 403 431 456 465 536 569 604 639 703 733 749 840 877 896 902 921 923 929 975 995 1057 1081 1099 1106 1113 1140 1151 1174 1206 1237 1274 1292 1334 1336 1341 1350 1361 1365 1390 1409 1415 1417 1421 1429 1437 1440 1444 1450 1457 1693 1947 2610 2858 2911 2913 2923 2935 2935 2971 2978 3002 3003 3015 3017 3018 3021 3037 3063", "structure_Å": "B1 0.00 0.00 1.38; H2 1.06 -0.65 1.71; H3 -1.20 -1.39 1.34; N4 -0.32 1.24 2.10; C5 -1.77 1.52 2.13; C6 -2.48 0.66 3.17; H7 -3.55 0.54 2.94; H8 -2.39 1.09 4.18; H9 -2.03 -0.34 3.17; N10 -2.15 2.80 1.78; C11 -3.16 3.59 2.57; H12 -3.54 4.35 1.83; C13 -4.40 2.92 3.15; H14 -4.86 2.20 2.45; H15 -5.15 3.71 3.32; H16 -4.21 2.42 4.11; C17 -2.42 4.41 3.63; H18 -1.65 5.05 3.17; H19 -3.14 5.06 4.15; H20 -1.95 3.75 4.37; C21 0.44 1.79 3.28; H22 -0.29 1.81 4.11; C23 1.60 0.90 3.70; H24 1.27 -0.12 3.94; H25 2.37 0.84 2.91; H26 2.07 1.33 4.59; C27 0.93 3.22 3.04; H28 1.32 3.65 3.98; H29 1.76 3.22 2.31; H30 0.14 3.87 2.66; Co(s) -1.27 -0.62 0.00; Co(s) 1.32 -0.62 0.02; Co(s) 0.06 1.58 0.04; Co(s) -2.50 1.57 0.24; Co(s) -1.26 3.72 0.13"}}, "notes": ["Whatever has over nine atoms other than H is in a wider cell than the rest. Each energy is taken against its own cell's clean slab.", "In RPBE the reactant lies above the free molecule at this structure, so that method's rates here mean little.", "No barrier was sought between the gas and its adsorbed state."], "doubts": ["Some of these results are doubtful; see the notes after them."], "notes_on_the_results": {"doubts": ["BHN(C(CH3)(NCH(CH3)2))(CH(CH3)2)* changes the cell's moment by -2.0 μB in rev-vdW-DF2, but by +0.4 in r²SCAN+rVV10, so their magnetic states may differ.", "The top changes the cell's moment by -2.5 μB in rev-vdW-DF2, but by -0.2 in r²SCAN+rVV10, so their magnetic states may differ."]}, "run_times": ["a search for a fragment's poses with the learned potential PET-MAD (130 atoms): 1,585 s on 16 vCPUs (Intel Xeon).", "a search for a step's saddles with the learned potential PET-MAD (130 atoms): 907 s on 16 vCPUs (Intel Xeon).", "rev-vdW-DF2 search for a saddle and its ends in our DFT code, with the learned potential PET-MAD choosing the steps, 2 runs (130 atoms): 2,495 to 3,853 s each on 16 vCPUs (AMD EPYC, Intel Xeon).", "rev-vdW-DF2 relaxation of a slab in our DFT code (100 atoms): 225 s on 16 vCPUs (AMD EPYC).", "rev-vdW-DF2 single point on a slab in our DFT code, with a search for lower electronic states, 3 runs (100 to 130 atoms): 552 to 685 s each on 16 vCPUs (Intel Xeon).", "r²SCAN+rVV10 single point on a slab in our DFT code, with a search for lower electronic states, 2 runs (100 to 130 atoms): 836 to 855 s each on 16 vCPUs (AMD EPYC, Intel Xeon).", "optB88-vdW single point on a slab in our DFT code, with a search for lower electronic states, 2 runs (100 to 130 atoms): 289 to 1,369 s each on 16 vCPUs (AMD EPYC, Intel Xeon).", "RPBE single point on a slab in our DFT code, with a search for lower electronic states, 2 runs (100 to 130 atoms): 297 to 828 s each on 16 vCPUs (AMD EPYC, Intel Xeon).", "searches for saddles and their ends with a learned potential, and not DFT (130 atoms): 21 s on one shared H100.", "rev-vdW-DF2 force constants of an adsorbate by finite differences in our DFT code, 5 runs (130 atoms): 2,021 to 4,364 s each on 16 vCPUs (AMD EPYC, Intel Xeon)."]}